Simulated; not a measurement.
{"formula": "RbKF3", "space_group": "Imma", "property": "electric field gradients and quadrupole couplings", "method": {"name": "r²SCAN", "program": "dft", "known_error": "In our tests on 74 crystals, none a known magnet or with a U, 83 quadrupole couplings lay typically 10% from the measured ones, but small ones can be far off, and in four salts with nearly degenerate d orbitals Fe's Mössbauer splittings were mostly 1.6 to 3 times too large."}, "notes": ["The gradients are for atoms at rest. Vzz is the tensor's principal value of largest size. A coupling is the size of eQVzz/h, for the isotope's tabulated quadrupole moment Q (Stone, IAEA, INDC(NDS)-0833, 2021). A site's number counts its element's sites in the structure's order.", "The gradients are those of the magnetic state, whose order, uneven filling of the orbitals or slight distortion can give a site a gradient or an asymmetry that the structure's symmetry forbids. Where it makes a site's atoms differ, the largest is given. An NQR line leaves out the hyperfine field of that order, which would split it.", "The remaining notes are on the crystal's structure and ground state.", "Where the moments lie on non-metals, the gap in r²SCAN can be far narrower than a hybrid functional's.", "r²SCAN can choose the wrong magnetic order, or give one to a crystal that really has none."], "caution": "Some of these results are doubtful; see the notes after them.", "values": {"sites": {"Rb": {"Vzz_1e21_V_per_m2": 5.46, "asymmetry": 0.93, "isotope": "87Rb", "quadrupole_coupling_size_MHz": 17.6, "highest_NQR_line_MHz": 10.0}, "K": {"Vzz_1e21_V_per_m2": 1.08, "asymmetry": 0.78, "Vzz_axis": "along b", "isotope": "39K", "quadrupole_coupling_size_MHz": 1.58, "highest_NQR_line_MHz": 0.864}, "F1": {"Vzz_1e21_V_per_m2": -0.89, "asymmetry": 0.66}, "F2": {"Vzz_1e21_V_per_m2": 25.4, "asymmetry": 0.03}}}, "structure": {"cell": {"a": 5.374, "b": 10.407, "c": 7.65}, "sites": [["Rb", "4a", 0, 0, 0], ["K", "4e", 0, 0.25, 0.4263], ["F", "4e", 0, 0.25, 0.0925], ["F", "8h", 0, 0.0246, 0.6234]], "relaxed_in": "r²SCAN", "starting_structure": "a calculated one from the Alexandria database"}, "ground_state": {"method": "r²SCAN", "program": "dft", "energy_above_hull_meV_per_atom": 35, "magnetic_order": "ferromagnetic", "kind_of_order_is_decided_in_this_method": false}, "notes_on_the_results": {"notes": ["Where the asymmetry is near 1, Vzz's sign and axis say little.", "The remaining notes are on the crystal's structure and ground state.", "The magnetic order is undecided, since the lowest states are too close to rank with confidence.", "The gap depends on the order: in r²SCAN and on the same k-points, another state, with opposed spins and no net moment, has a gap that is 0.06 eV wider."]}, "run_times": {"this_property": ["r²SCAN single point with electric field gradients (10 atoms, 192 k-points, spin-polarised): 40 s on 4 vCPUs (Intel Xeon)."]}}